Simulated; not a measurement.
{"formula": "La2Ni4BiSb3", "space_group": "P-4m2", "property": "Bader charges", "method": {"name": "r²SCAN, with Bader's analysis of the density", "program": "our DFT code", "known_error": "In our tests on over 100 crystals, our DFT code's and VASP's mean charges of an element differed by 0.01 e in the median, and by about 0.3 e at most, in perchlorates, where our DFT code's match a calculation with all the electrons."}, "notes": ["Sites are numbered by element in the order of the structure's list, and are given only where an element's atoms differ by 0.05 e or more.", "A Bader charge is not an oxidation state: in a salt it's usually smaller, and in an alloy it also counts how the atoms share the space.", "Our own script averages the atoms' charges, and gives any maximum of the density on a bond between two like atoms of a non-metal or metalloid to those atoms.", "Electrons between the atoms, as in an electride, count as an atom's unless the density has a maximum there.", "The values leave out spin–orbit coupling."], "values": {"mean_charges_e": {"La": 1.53, "Ni": -0.4, "Bi": -0.12, "Sb": -0.45}, "charges_of_unlike_sites_e": {"Ni1": -0.36, "Ni2": -0.36, "Ni3": -0.43, "Sb1": -0.32, "Sb2": -0.52}, "mean_basin_volumes_Å3": {"La": 22.5, "Ni": 15.5, "Bi": 24.7, "Sb": 25.1}}, "structure": {"cell": {"a": 4.535, "c": 10.071}, "sites": [["La", "2g", 0, 0.5, 0.2325], ["Ni", "1a", 0, 0, 0], ["Ni", "1b", 0.5, 0.5, 0], ["Ni", "2g", 0, 0.5, 0.6269], ["Bi", "1c", 0.5, 0.5, 0.5], ["Sb", "1d", 0, 0, 0.5], ["Sb", "2g", 0, 0.5, 0.8764]], "relaxed_in": "r²SCAN", "starting_structure": "a calculated one from the Alexandria database"}, "ground_state": {"method": "r²SCAN", "program": "our DFT code", "energy_above_hull_meV_per_atom": 21, "magnetic_order": "none"}, "run_times": {"this_property": ["Our DFT code, r²SCAN single point with Bader charges (10 atoms, 432 k-points): 58 s on 4 vCPUs (AMD EPYC)."]}}